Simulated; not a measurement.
{"material": "amorphous Sb₃₆Ge₂₄Te₂₆S₁₄", "nominal_atomic_percent": {"Ge": 24.0, "S": 14.0, "Sb": 36.0, "Te": 26.0}, "how_its_cells_were_made": "A learned potential (a NEP) cooled 6 melts of about 100 atoms (starting temperature 1200 K) at 0.7 K/ps, under 0.3 GPa, and another, PET-MAD, annealed them. VASP, in r²SCAN+rVV10 without spin, then relaxed each glass's atoms and volume at 0 K. The melts were cooled under a load, which was chosen to bring six trial glasses near their measured densities. So fast a quench leaves more disorder than a real glass has, and the composition may really crystallise or unmix.", "cell": "Number 3 of 6. One cell's values scatter about the glass's.", "atoms_in_the_cell": {"Ge": 24, "S": 14, "Sb": 36, "Te": 26}, "structure": {"method": "A learned potential's quench, last relaxed in r²SCAN+rVV10 by our DFT code.", "cubic_cell_side_angstrom": 14.462, "positions_angstrom": {"Ge": [[11.89, 3.8, 10.32], [0.69, 3.94, 9.06], [4.6, 6.48, 7.91], [4.47, 5.23, 2.13], [8.97, 1.45, 7.86], [8.36, 5.14, 7.81], [10.43, 0.46, 12.46], [4.8, 2.97, 7.88], [6.73, 13.64, 1.04], [8.12, 6.17, 12.88], [9.1, 8.61, 1.08], [8.31, 10.69, 0.12], [2.32, 5.85, 11.92], [10.14, 9.17, 3.26], [9.89, 2.69, 11.41], [10.1, 13.85, 8.52], [9.45, 3.06, 4.0], [3.64, 7.6, 1.79], [5.04, 7.94, 14.19], [6.04, 10.68, 3.35], [7.27, 7.11, 0.49], [9.65, 4.3, 13.43], [9.9, 12.58, 0.89], [4.47, 5.79, 13.11]], "S": [[8.5, 13.73, 2.37], [11.23, 11.13, 2.33], [13.14, 2.91, 8.68], [10.97, 1.33, 3.42], [13.81, 13.64, 4.0], [7.55, 0.47, 6.39], [4.29, 4.69, 9.3], [8.0, 10.36, 12.39], [13.81, 7.42, 2.25], [13.28, 4.86, 11.69], [11.71, 1.46, 13.98], [3.98, 4.11, 0.16], [0.59, 6.0, 8.34], [6.31, 5.05, 11.98]], "Sb": [[2.85, 0.15, 13.05], [11.11, 8.21, 13.8], [1.52, 0.09, 3.23], [12.94, 10.2, 0.71], [0.68, 4.29, 2.19], [12.34, 14.08, 1.02], [7.71, 2.76, 9.79], [2.54, 12.5, 9.39], [1.08, 9.71, 10.01], [6.08, 12.17, 7.11], [0.59, 10.8, 3.3], [7.87, 8.94, 7.03], [3.06, 3.54, 3.62], [9.19, 8.32, 11.52], [6.88, 1.9, 4.56], [11.23, 12.38, 11.77], [6.08, 2.55, 13.86], [5.75, 11.19, 0.72], [2.05, 9.92, 12.77], [12.47, 0.97, 5.3], [7.13, 5.38, 2.51], [2.28, 10.81, 5.7], [12.26, 7.26, 4.15], [1.07, 3.49, 11.67], [4.63, 9.14, 11.72], [13.55, 12.43, 13.41], [1.48, 8.05, 3.42], [8.36, 3.17, 1.08], [12.13, 7.73, 8.08], [6.24, 0.15, 10.5], [1.94, 5.16, 5.83], [2.92, 7.47, 9.93], [12.49, 13.98, 9.78], [1.12, 13.17, 6.93], [13.24, 11.84, 7.88], [11.95, 5.44, 14.4]], "Te": [[8.45, 10.85, 4.51], [3.95, 2.18, 11.38], [10.23, 9.86, 8.31], [0.43, 1.66, 1.15], [9.2, 6.85, 5.73], [6.91, 7.26, 9.23], [2.04, 12.44, 1.39], [4.49, 14.34, 8.13], [7.82, 14.46, 13.16], [2.03, 2.63, 7.12], [11.15, 12.94, 6.17], [5.92, 4.34, 5.8], [4.56, 12.54, 4.54], [14.18, 9.07, 6.0], [10.68, 5.47, 2.46], [10.36, 3.23, 6.57], [1.04, 7.38, 13.61], [4.93, 0.96, 1.51], [13.83, 4.44, 4.73], [0.9, 14.43, 10.85], [4.45, 10.19, 8.19], [8.07, 12.48, 9.55], [4.53, 12.56, 12.22], [10.42, 5.9, 9.68], [13.01, 8.72, 10.61], [5.14, 8.3, 3.95]]}}, "density": {"method": "The volume that VASP's r²SCAN+rVV10 gave after the learned potential's quench.", "known_error": "It was about 4% under the measured density in 32 chalcogenide glasses and films.", "g_per_cm3": 5.43}, "thermal_conductivity": {"method": "Calculated by the harmonic theory of Allen and Feldman, in r²SCAN+rVV10 without spin, by our plane-wave PAW DFT code. That relaxed the cell's atoms again at its volume, to 0.003 eV/Å, and found its force constants by perturbation theory, at 300 eV and Γ. They were interpolated to 4×4×4 wavevectors. The long-ranged forces of the Born charges are left out in this cell, where the filled and empty levels at that k-point, which may be a defect's, lie within 0.5 eV, and the levels there are smeared by 0.05 eV. A mode's diffusivity sums its couplings to the others by the heat flux, and we gave that sum's delta function a Gaussian's standard deviation of 0.36 meV, which is four spacings of the lower half of the modes. The modes have Bose–Einstein statistics, and the structure is frozen at every temperature. Anharmonicity, the long free paths of sound waves, any electrons' heat and a film's interfaces are left out.", "known_error": "It usually reads low, and it failed its check on changes. For about 35 chalcogenide glasses and films at room temperature, it gave a median of about 0.75 of the measured value, and 0.6 to 1.15 for eight in ten. Most bulk selenides read about 0.7, as did Ge₂Sb₂Te₅, the best-measured film, while one laboratory's films and two Te-rich glasses mostly read high. It followed the changes among bulk Ge–Ga–Se glasses, but among like tellurides it did worse than assuming none. Other temperatures are unchecked, and many such glasses soften or crystallise below 600 K.", "at_300_k_w_per_m_k": 0.172, "along_x_y_and_z_at_300_k_w_per_m_k": [0.188, 0.165, 0.164], "by_temperature_w_per_m_k": {"100 K": 0.159, "150 K": 0.167, "200 K": 0.17, "250 K": 0.171, "300 K": 0.172, "400 K": 0.173, "500 K": 0.174, "600 K": 0.174}}, "run_times": ["r²SCAN+rVV10 relaxation, perturbation theory and Allen–Feldman sums in our DFT code (100 atoms): 1,114 s on 16 vCPUs (AMD EPYC)."]}